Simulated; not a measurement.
{"step": "Ru(acac)3* → Ru(acac)2* + acac*", "abbreviations": {"acac": "acetylacetonate, C5H7O2"}, "face": "Ru(10-11)", "about": "Part of a network of reactions for the thermal atomic layer deposition of Ru on itself. The slab was cut from the crystal at rev-vdW-DF2's lattice (a = 2.711, c = 4.276 Å), and is 6.5 Å thick, with its lowest 50% of atoms held. In rev-vdW-DF2 its surface energy is 10% above that of the lowest face that was tried, (0001). In rev-vdW-DF2's tests of this slab with Cl, CO and an adatom, a finer k-mesh than the energies' moved an energy of adsorption by up to 0.02 eV (1.0%), a wider cell (where the site was the same) by 0.008 eV (0.4%), and more held layers by 0.09 eV (4.8%), where the percentages are of those energies' mean size.", "method": "Plane-wave PAW DFT in our DFT code. rev-vdW-DF2 made the structures and vibrations, from starts that learned potentials proposed, and r²SCAN+rVV10, optB88-vdW and RPBE are single points on those structures. optB88-vdW is close kin to rev-vdW-DF2, so their agreement shows little, and RPBE has no dispersion, so it binds large fragments too weakly. A star marks what is adsorbed. Each fragment is alone in its cell on a clean face, where a film that grows is crowded and rough. Energies are electronic, with no zero-point energy unless they say so. The slab is Ru96, with its lowest 48 atoms held, in a cell of 1.59 nm² by 27.5 Å, with a dipole correction. Its k-mesh is 2×2 shifted for structures and 2×2 shifted for energies, which are extrapolated from a Gaussian smearing of 0.2 eV. Each energy had a search for lower electronic states. rev-vdW-DF2's also tested for a magnet, and the other methods have spin only where it found one. Wavenumbers are with the slab held still, so by the reduced mass the stretch of a bond to one of its atoms is too low, by up to about half where that atom is much the lighter. Reactants and products are each at their lowest found, and apart, from runs that aren't among those timed here. For a metal complex that any cycle doses, a whole silane, H2, O2, O3 and N2O, that is only among the forms in which it lands from the gas. Free molecules and solids were relaxed in rev-vdW-DF2 too, in cells and meshes of their own, and each method has one cutoff for them and the slab. Atoms count as bonded within 1.22 times the sum of their covalent radii plus 0.1 Å, and hollows of different stacking aren't told apart.", "search": "The learned potential PET-MAD began 32 scans, and refined the lowest, which it also tried at 24 other places. Another learned potential climbed from 32 copies of the lowest tops. DFT tried 1 of the lowest paths, and a lower one may exist. Moves between sites and conformers are taken to be faster than the step. One calculator jumped between all these structures, which is the likely cause of any warning on its trajectory's energy.", "known_errors": ["Against 15 barriers of small molecules on Ru, Rh, Ir and NiAl, derived from measurements (three are those of functionals that match molecular beams, one of them RPBE), the mean absolute error was 0.41 eV (46% of the mean size) in rev-vdW-DF2, 0.50 (55%) in r²SCAN+rVV10, 0.35 (39%) in optB88-vdW and 0.16 (18%) in RPBE. On average rev-vdW-DF2 put the 7 from the gas 0.56 eV (77%) too low, the 5 splittings on the surface 0.29 eV (31%) too low and the 3 recombinations 0.28 eV (22%) too high. In rev-vdW-DF2, 29 differences between them of over 0.2 eV (0.87 on average) were 58% off, and 86% had the right sign. So rev-vdW-DF2 missed our pass mark (0.2 eV and 25%, with differences under 50% off and 85% right in sign). RPBE met it. Trends between faces are barely tested. No measured case had a halogen, a precursor or a large ligand, or was on Mo or a silicide.", "In all 26 whole reactions that were checked against tabulated enthalpies (of metal halides, carbonyls and RuO₄), all four methods put the way from the gaseous precursor to the film too far uphill, by a mean 1.6 to 1.9 eV a molecule (47% to 57% of the mean size). Their spread doesn't show this error, and how it's shared among the steps is unknown.", "A random 162 steps were searched again on PET-MAD alone, about three times as hard and from another seed. In rev-vdW-DF2 its top was over 0.1 eV lower (about 14% of a typical barrier) in 24, and that much higher in 11. Only 10 of the lower ones were converged saddles that lead to the products, and those were at most 0.5 eV lower.", "As a test of the program alone, VASP made r²SCAN+rVV10 single points on the same structures for 1099 steps of smaller fragments without spin. Its barriers differed from our DFT code's by a mean 0.004 eV (0.6% of their mean size), and by at most 0.03."], "outcome": "The top is a saddle that was converged on DFT's forces, with a negative curvature along its mode. DFT relaxations from its two sides gave the structures before and after it. Those could stop at 0.05 eV/Å, so either may be a shelf and no true minimum.", "top_above_the_reactants_eV": {"rev-vdW-DF2": 0.5, "r²SCAN+rVV10": 0.67, "optB88-vdW": 0.43, "RPBE": 0.28, "range": "0.39 eV, 83% of their mean size (0.24 eV without RPBE)"}, "top_above_the_free_molecule_eV": {"rev-vdW-DF2": -5.04, "r²SCAN+rVV10": -5.78, "optB88-vdW": -4.88, "RPBE": -0.48, "range": "5.30 eV, 131% of their mean size (0.90 eV without RPBE)", "signs": "agree"}, "reaction_energy_eV": {"rev-vdW-DF2": -0.85, "r²SCAN+rVV10": -0.81, "optB88-vdW": -0.61, "RPBE": -0.41, "range": "0.44 eV, 66% of their mean size (0.24 eV without RPBE)", "signs": "agree"}, "rates": {"about": "By transition-state theory, at kT/h over the highest in free energy of the top and the two sides, with no tunnelling, diffusion or count of equivalent paths. Where two fragments meet, a constant is per site, and is to be multiplied by both coverages. The adsorbate's atoms vibrate harmonically on a rigid slab, with imaginary modes and those under 50 cm⁻¹ raised to that, which understates the entropy of what is loosely bound.", "°C": [200, 300, 400], "forward": {"rev-vdW-DF2_zero_point_change_to_the_top_eV": 0.0, "rev-vdW-DF2_prefactor_over_the_top_at_300_°C_per_s": "1.3e+13", "log10_rate_constant_per_s": {"rev-vdW-DF2": [7.7, 8.7, 9.4], "r²SCAN+rVV10": [6.0, 7.3, 8.2], "optB88-vdW": [8.5, 9.3, 9.9], "RPBE": [10.1, 10.7, 11.1], "range": [4.1, 3.4, 2.9], "range_without_RPBE": [2.5, 2.0, 1.7]}}, "backward": {"rev-vdW-DF2_zero_point_change_to_the_top_eV": 0.08, "rev-vdW-DF2_prefactor_over_the_top_at_300_°C_per_s": "4.7e+13", "log10_rate_constant_per_s": {"rev-vdW-DF2": [-1.6, 1.1, 3.0], "r²SCAN+rVV10": [-3.0, 0.0, 2.0], "optB88-vdW": [1.7, 3.8, 5.3], "RPBE": [5.5, 6.9, 8.0], "range": [8.5, 6.9, 6.0], "range_without_RPBE": [4.7, 3.8, 3.3]}}, "from_the_gas": {"about": "Of an ideal gas that is trapped at every collision, and then either leaves or takes this step, on 15 sites a nm².", "collisions_per_site_and_s_at_10_Pa": [4000.0, 3700.0, 3400.0], "log10_chance_per_collision": {"rev-vdW-DF2": [0.0, 0.0, 0.0], "r²SCAN+rVV10": [0.0, 0.0, 0.0], "optB88-vdW": [0.0, 0.0, 0.0], "RPBE": [-4.7, -5.8, -6.5], "range": [4.7, 5.8, 6.5], "range_without_RPBE": [0.0, 0.0, 0.0]}}}, "in_rev-vdW-DF2": {"apart": {"Ru(acac)3*": "Ru to 4 Ru; C to 1 Ru (×7); O to 1 Ru (×5); H to 1 Ru (×2)", "Ru(acac)2*": "Ru to 4 Ru; C to 1 Ru (×5); O to 1 Ru (×3)", "acac*": "C to 1 Ru (×3); H to 1 Ru; C to 2 Ru; O to 2 Ru (×2)"}, "along_the_path": {"before": {"eV_against_the_top_on_the_structures_mesh": -0.49, "parting_Ru1–O43_Å": 2.09, "bonded": "Ru to 4 Ru; C to 1 Ru (×7); O to 1 Ru (×5); H to 1 Ru (×2)"}, "top": {"eV_against_the_top_on_the_structures_mesh": 0.0, "parting_Ru1–O43_Å": 2.78, "bonded": "Ru to 4 Ru; C to 1 Ru (×5); O to 1 Ru (×4); C to 2 Ru; O to 2 Ru"}, "after": {"eV_against_the_top_on_the_structures_mesh": -0.26, "parting_Ru1–O43_Å": 3.3, "bonded": "Ru to 4 Ru; C to 1 Ru (×5); O to 1 Ru (×3); O to 2 Ru (×2); C to 2 Ru"}}, "at_the_top": {"bonds_to_the_slab_Å": {"Ru1–Ru(s)": [2.62, 2.69, 2.81, 2.89], "C6–Ru(s)": [2.21], "O7–Ru(s)": [2.05], "C8–Ru(s)": [2.35, 2.54], "C10–Ru(s)": [2.21], "O15–Ru(s)": [2.05], "O29–Ru(s)": [2.12], "C34–Ru(s)": [2.14], "O35–Ru(s)": [2.12, 2.29], "C36–Ru(s)": [2.35], "C38–Ru(s)": [2.14], "O43–Ru(s)": [2.09]}, "own_bonds_Å": {"C2–C6": 1.51, "Ru1–O7": 2.09, "C6–O7": 1.4, "C6–C8": 1.45, "C8–C10": 1.46, "C10–C11": 1.52, "Ru1–O15": 2.06, "C10–O15": 1.41, "C16–C20": 1.51, "Ru1–O21": 2.06, "C20–O21": 1.28, "C20–C22": 1.41, "C22–C24": 1.4, "C24–C25": 1.49, "Ru1–O29": 2.03, "C24–O29": 1.31, "C30–C34": 1.51, "C34–O35": 1.38, "C34–C36": 1.47, "C36–C38": 1.46, "C38–C39": 1.52, "C38–O43": 1.37}, "bader_charge_e": -1.85, "bader_charges_e": {"Ru1": 0.99, "C2": 0.04, "C6": 0.39, "O7": -0.97, "C8": -0.13, "C10": 0.38, "C11": 0.03, "O15": -0.99, "C16": 0.02, "C20": 0.75, "O21": -1.08, "C22": -0.03, "C24": 0.67, "C25": 0.01, "O29": -1.08, "C30": 0.02, "C34": 0.43, "O35": -0.99, "C36": -0.15, "C38": 0.46, "C39": 0.03, "O43": -1.0}, "work_function_eV": {"clean": 5.2, "with_it": 3.7}, "d_band_centre_of_the_bonded_atoms_when_clean_eV": -1.38, "largest_move_of_a_slab_atom_Å": 0.13, "wavenumbers_cm-1": "72i 1i 44 64 82 89 98 105 121 132 142 154 156 163 168 170 177 185 210 218 226 230 238 247 253 255 258 263 269 279 279 299 315 339 350 360 379 392 399 433 438 447 471 500 505 512 534 551 560 591 625 629 649 667 765 770 771 796 810 849 850 921 926 930 938 976 981 982 985 994 1001 1004 1007 1009 1011 1030 1064 1110 1134 1182 1183 1184 1224 1228 1258 1315 1338 1339 1340 1343 1346 1347 1371 1377 1388 1397 1398 1406 1408 1409 1412 1416 1417 1420 1422 1424 1481 1523 2762 2844 2872 2893 2900 2920 2928 2948 2953 2960 2978 3003 3007 3013 3019 3021 3038 3045 3048 3050 3110", "structure_Å": "Ru1 0.00 0.00 1.86; C2 -4.00 -1.11 3.10; H3 -3.58 -1.00 4.11; H4 -4.54 -0.19 2.84; H5 -4.70 -1.95 3.08; C6 -2.87 -1.33 2.11; O7 -2.08 -0.18 2.03; C8 -2.31 -2.66 1.98; H9 -2.92 -3.43 2.45; C10 -0.91 -3.04 1.86; C11 -0.43 -4.12 2.82; H12 -0.33 -3.69 3.84; H13 0.56 -4.50 2.52; H14 -1.13 -4.97 2.84; O15 0.09 -2.06 1.75; C16 0.89 0.03 6.11; H17 -0.07 -0.33 6.50; H18 1.28 0.81 6.79; H19 1.58 -0.82 6.10; C20 0.70 0.55 4.71; O21 0.43 -0.35 3.84; C22 0.82 1.93 4.46; H23 1.15 2.56 5.28; C24 0.57 2.59 3.25; C25 0.88 4.04 3.09; H26 1.75 4.13 2.39; H27 0.04 4.58 2.63; H28 1.16 4.51 4.03; O29 0.04 2.00 2.21; C30 6.33 3.12 2.98; H31 7.18 2.46 3.18; H32 6.71 4.10 2.65; H33 5.77 3.27 3.93; C34 5.40 2.54 1.94; O35 4.44 3.44 1.50; C36 5.05 1.12 2.08; H37 5.82 0.56 2.63; C38 3.79 0.39 2.00; C39 3.67 -0.85 2.87; H40 3.35 -0.57 3.89; H41 4.62 -1.41 2.92; H42 2.89 -1.53 2.46; O43 2.59 1.01 1.77; Ru(s) 2.00 0.48 -0.16; Ru(s) 0.25 -1.64 -0.26; Ru(s) -1.85 0.07 0.00; Ru(s) -0.06 2.18 0.10; Ru(s) -3.54 -1.98 0.11; Ru(s) -1.47 -3.68 -0.18; Ru(s) 6.34 2.09 0.07; Ru(s) 5.43 4.60 -0.21; Ru(s) 3.69 2.58 -0.30; Ru(s) 4.60 -0.01 0.06"}}, "notes": ["Whatever has over nine atoms other than H is in a wider cell than the rest. Each energy is taken against its own cell's clean slab."], "run_times": ["a search for a fragment's poses with the learned potential PET-MAD (139 atoms): 4,085 s on 16 vCPUs (Intel Xeon).", "a search for a step's saddles with the learned potential PET-MAD (139 atoms): 3,033 s on 16 vCPUs (AMD EPYC).", "rev-vdW-DF2 search for a saddle and its ends in our DFT code, with the learned potential PET-MAD choosing the steps (139 atoms): 4,181 s on 16 vCPUs (Intel Xeon).", "rev-vdW-DF2 relaxation of a slab in our DFT code (96 atoms): 107 s on 16 vCPUs (Intel Xeon).", "rev-vdW-DF2 single point on a slab in our DFT code, with a search for lower electronic states, 3 runs (96 to 139 atoms): 41 to 1,113 s each on 16 vCPUs (AMD EPYC).", "r²SCAN+rVV10 single point on a slab in our DFT code, with a search for lower electronic states, 2 runs (96 to 139 atoms): 284 to 972 s each on 16 vCPUs (AMD EPYC, Intel Xeon).", "optB88-vdW single point on a slab in our DFT code, with a search for lower electronic states, 2 runs (96 to 139 atoms): 58 to 86 s each on 16 vCPUs (AMD EPYC).", "RPBE single point on a slab in our DFT code, with a search for lower electronic states, 2 runs (96 to 139 atoms): 48 to 84 s each on 16 vCPUs (AMD EPYC).", "searches for saddles and their ends with a learned potential, and not DFT (139 atoms): 42 s on one shared H100.", "rev-vdW-DF2 force constants of an adsorbate by finite differences in our DFT code, 8 runs (139 atoms): 922 to 2,752 s each on 16 vCPUs (AMD EPYC, Intel Xeon)."]}